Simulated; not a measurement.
{"formula": "VNi6Zn", "space_group": "P4/mmm", "property": "magnetic ground state among collinear orders", "method": {"name": "r²SCAN", "program": "dft", "known_error": "On metals of V to Ni other than oxides and halides in our tests, it told rightly whether a magnet has a net moment or is an antiferromagnet in 82 of 96, made strong magnets' net moments 14% too large on average, and gave moments to 13 of 22 that have no magnetic order. Its competing phases and elements may have used any of our builds. Put on one zero, their energies agreed within 0.13 meV per atom in nine of ten, but about one magnetic run in fifty ended in another state."}, "notes": ["The moments are spins alone, and a site's is that within a sphere whose radius is about 0.4 of its atom's shortest bond.", "A label such as Ni1 counts that element's sites, in the structure's order.", "Moments that are too large can reverse the polarisation's sign, as they do in iron.", "In our tests r²SCAN made most magnetic metals' net moments too large, a few by over half. A weak moment can be several times too large, and even a large one may not be real."], "caution": "Some of these results are doubtful; see the notes after them.", "values": {"magnetic_order": "ferrimagnetic", "kind_of_order_is_decided_in_this_method": false, "net_moment_μB_per_formula_unit": 0.55, "magnetisation_T": 0.074, "site_moments_μB": {"V": -0.21, "Ni1": 0.09, "Ni2": 0.27, "Ni3": 0.14}, "spin_polarisation_at_fermi_level_percent": -74, "list_of_orders": [{"order": "the ground state's order (spins opposed in none of the Ni2–Ni2 pairs at 3.53 Å, all of the Ni2–V pairs at 4.29 Å and none of the Ni2–Ni2 pairs at 6.98 Å)", "energy_meV_per_magnetic_atom": 0}, {"order": "spins opposed in none of the Ni2–Ni2 pairs at 3.53 Å and all at 6.98 Å (no moment on V)", "energy_meV_per_magnetic_atom": 2.0}, {"order": "spins opposed in half of the Ni2–Ni2 pairs at 3.53 Å and none at 6.98 Å (no moment on V)", "energy_meV_per_magnetic_atom": 2.6}]}, "structure": {"cell": {"a": 3.532, "c": 6.979}, "sites": [["V", "1a", 0, 0, 0], ["Ni", "1c", 0.5, 0.5, 0], ["Ni", "1d", 0.5, 0.5, 0.5], ["Ni", "4i", 0, 0.5, 0.2448], ["Zn", "1b", 0, 0, 0.5]], "relaxed_in": "r²SCAN", "starting_structure": "a calculated one from the Alexandria database"}, "ground_state": {"method": "r²SCAN", "program": "dft", "energy_above_hull_meV_per_atom": 0}, "notes_on_the_results": {"notes": ["By their coarse meshes of k-points, the list's energies can be several meV off.", "The polarisation is averaged over about 0.1 eV, and is negative since it favours the minority spin.", "The magnetic order is undecided, since the lowest states are too close to rank with confidence. One of them has opposed spins and no net moment, and the values are for another. Spins are opposed in all of the Ni3–V pairs at 2.46 Å and in none of the Ni3–Ni3 pairs at 2.50 Å. DFT often gives a metal weak moments that the real one lacks, so this one's may not be real.", "This is the lowest state found from eight collinear starts. The list's distances and energies, per magnetic atom, are from rougher runs with fewer k-points, on the structure relaxed from parallel spins. Some spins of a parallel start turned over by themselves, so there is no relaxed parallel state to compare with. The list leaves out the state without moments, which lies at +2.9. The atoms that count as magnetic here are all of the V and 5/6 of the Ni."]}}